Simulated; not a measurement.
{"property": "migration barrier of a dopant or an impurity", "host": "CaF2", "host_structure": "fluorite-type", "guest": "Sn", "defect": "interstitial Sn", "charge": 0, "unpaired_electrons": 0, "choice_of_charge": "A rough first look in r²SCAN tried the charges +4, +2 and 0. This one was taken as the lowest of those over part of the gap. It needn't be the stable one at a given Fermi level.", "definition": "The highest point of the lowest path that was found on which the guest can travel without end in at least one direction, counted from the defect's lowest form (a form is a relaxed local minimum), at a fixed charge and spin. As for diffusion in equilibrium, the path needn't pass through that form, though a guest that starts there has to get out of it first. The guest may take a host atom's site while that atom stays beside it (within 3.3 Å for the lowest form, unless the path has a lower one, and about 4.7 Å on the way, or 0.3 Å more in the larger cell). It leaves out the energy to form the defect, and any trapping at others.", "method": "Plane-wave PAW DFT in our DFT code, on the host's r²SCAN lattice, with the supercell fixed and all atoms free. Forms were relaxed from many starts and joined by climbing-image elastic bands, in r²SCAN at 420 eV, in 81 sites with one mean-value k-point. The search then went on from its low forms and hops in 324 sites with the Γ point. In all it took 185 relaxations and 116 bands in r²SCAN. r²SCAN's barrier is from single points on the deciding structures, at 520 eV with one mean-value k-point. HSE06's adds to each of those the change from r²SCAN to HSE06 in the 81-site cell, where both relaxed the forms and the bands. HSE06 had no search of its own. The barrier has no spin polarisation. Single points at 420 eV, with the searches' k-points, then tested the lowest form and the highest saddle against r²SCAN's triplet and, if that lay under 2.5 eV above, against a start with opposite spins. Warnings about magnetism can come from those. There is no zero-point, thermal, spin–orbit or added dispersion term.", "known_errors": "Against measured barriers of interstitials, r²SCAN missed 13 in covalent semiconductors, mostly silicon, by 0.11 eV on average (at worst 0.75 too low); 5 of H, Li and He in TiO₂, SnO₂ and In₂O₃ by 0.42 eV on average (at worst 1.15 too low); and 10 loosely measured ones, most in nitrides, by 0.43 eV on average (at worst 1.15 too low). HSE06 did about as well. None was of a halogen or in HfO₂, ZrO₂ or Al₂O₃, and a measured barrier can include trapping or be along a harder direction. The search can miss a lower form or path. A second one, with other random starts and twice the effort, moved 3 of 97 barriers by over 0.1 eV. VASP, on the same structures, came within 0.02 eV of 18 r²SCAN barriers of closed-shell defects in hosts with a gap, on average, and 0.11 at worst.", "doubts": ["Some of these results are doubtful; see the notes after them."], "migration_barrier_eV": {"r2SCAN": 1.02, "HSE06": 1.03}, "r2SCAN_barrier_is_for_travel": "in all three dimensions", "directions": {"about": "These are r²SCAN's as relaxed, and those by extent count from form A. Directions and planes are in the conventional cell, and stand for their equivalents, which together may span more dimensions than one path does. All but the lowest had a lighter search, and so are upper bounds.", "r2SCAN_barriers_by_extent_of_travel_eV": {"in all three dimensions": 1.02}}, "path": {"about": "Structures and energies here are r²SCAN's as relaxed, before the final single points, and energies count from form A. A letter stands for all of a form's copies by symmetry, and a hop may be taken either way. Up to five of the lowest forms are listed, with those on the path. Other atoms than those named may lie well off their sites.", "forms": {"A": {"r2SCAN_energy_eV": 0.0, "is": "Sn 0.7 Å from a site of Ca, with a displaced Ca atom 3.1 Å from it. Nearest to the guest are 2 F at 2.27 Å and 3 F at 2.59 to 2.81 Å."}, "B": {"r2SCAN_energy_eV": 0.02, "is": "Sn between the sites, with a displaced Ca atom 3.0 Å from it. Nearest to the guest are 4 F at 2.33 Å."}, "C": {"r2SCAN_energy_eV": 0.19, "is": "Sn 0.9 Å from a site of Ca, with a displaced Ca atom 3.0 Å from it. Nearest to the guest are 1 F at 2.12 Å and 2 F at 2.34 Å."}, "D": {"r2SCAN_energy_eV": 0.25, "is": "Sn between the sites, with a displaced F atom 2.4 Å from it. Nearest to the guest are 4 F at 2.38 to 2.41 Å, 1 F at 2.68 Å and 1 Ca at 2.79 Å."}, "E": {"r2SCAN_energy_eV": 0.25, "is": "Sn between the sites, with a displaced F atom 2.3 Å from it. Nearest to the guest are 4 F at 2.33 to 2.48 Å and 1 Ca at 2.78 Å."}, "F": {"r2SCAN_energy_eV": 0.45, "is": "Sn between the sites. Nearest to the guest are 5 F at 2.27 to 2.80 Å and 1 Ca at 2.83 Å."}}, "hops": [{"hop": 1, "between": ["A", "B"], "largest_moves": "F by 2.5 Å and Sn by 1.0 Å", "r2SCAN_energies_along_it_eV": [0.0, 0.01, 0.03, 0.11, 0.24, 0.31, 0.18, 0.02]}, {"hop": 2, "between": ["F", "B"], "largest_moves": "F by 1.5 Å, Ca by 1.3 Å, Sn by 1.3 Å, F by 1.1 Å and F by 1.0 Å", "r2SCAN_energies_along_it_eV": [0.45, 0.52, 0.53, 0.49, 0.42, 0.19, 0.02]}, {"hop": 3, "between": ["F", "C"], "largest_moves": "Sn by 2.2 Å, Ca by 2.2 Å, F by 1.9 Å, F by 1.6 Å and F by 1.2 Å", "r2SCAN_energies_along_it_eV": [0.45, 0.49, 0.56, 0.69, 0.96, 1.02, 1.01, 0.93, 0.48, 0.19], "is_the_highest": true}], "a_sequence_of_hops_that_repeats": [1, 2, 3, 3, 2, 1], "at_the_highest_saddle": "Nearest to the guest are 2 F at 2.10 to 2.25 Å."}, "r2SCAN_as_relaxed_by_sites_in_the_supercell_eV": {"81": 1.37, "324": 1.02, "81, for the larger cell's form and saddle": 1.37}, "structures": {"about": "The cells are the host's r²SCAN ones. The atoms are those within 4.5 Å of the guest, in Å from it, as r²SCAN relaxed them. The saddle needn't lie beside the lowest form.", "space_group": "Fm-3m (225)", "conventional_cell_ang": [[5.439, 0.0, 0.0], [0.0, 5.439, 0.0], [0.0, 0.0, 5.439]], "supercell_ang": [[0.0, 0.0, 16.316], [16.316, 0.0, 0.0], [0.0, 16.316, 0.0]], "lowest_form": ["Sn 0.00 0.00 0.00", "F 1.78 -0.96 1.03", "F 0.20 -2.18 -0.62", "F -1.24 2.05 0.98", "F 1.66 1.84 0.99", "F -1.36 -0.96 -2.26", "Ca 0.31 0.46 -3.05", "F -1.21 2.00 -2.22", "F 1.85 -1.15 -2.42", "Ca 0.29 -2.33 2.29", "Ca -2.45 0.50 2.27", "Ca -2.42 -2.34 -0.49", "F 1.86 1.96 -2.29", "Ca 2.88 -2.32 -0.50", "Ca 3.02 0.47 2.30", "F -1.11 -0.94 3.59", "Ca 0.27 3.19 2.26", "F -3.72 -0.93 0.91", "F -1.17 -3.63 1.01", "Ca 0.19 -2.64 -3.00", "Ca -2.47 3.23 -0.47", "F 1.63 -0.92 3.64", "F 1.65 -3.71 0.98", "F -1.09 1.81 3.64", "Ca -2.81 0.54 -3.16", "Ca 2.96 3.12 -0.45", "F -3.87 1.81 0.91", "F 1.64 1.82 3.65", "F -3.93 -0.91 -1.78", "F -1.25 -3.86 -1.80"], "highest_saddle": ["Sn 0.00 0.00 0.00", "F -1.33 1.58 0.39", "F 0.66 0.88 1.96", "Ca -1.95 -1.84 0.39", "F -2.44 -0.12 -1.20", "F -0.24 -2.53 -1.16", "Ca 1.62 2.25 0.33", "Ca 1.45 -1.12 -2.62", "F -0.26 -2.73 1.69", "F 2.91 0.15 -1.40", "F -2.85 -0.10 1.62", "F 2.98 0.60 1.24", "Ca -1.36 1.68 -2.49", "F 0.09 3.13 -1.20", "Ca 1.20 -1.16 2.99", "Ca -1.37 1.63 2.87", "F 0.09 3.31 1.62", "F 2.59 -2.50 -1.15", "F -0.03 0.25 -3.78", "F 2.57 -2.33 1.56", "Ca 1.24 -3.83 0.23", "Ca 4.07 -1.05 0.17", "F -2.79 2.94 -1.20", "Ca -3.96 1.53 0.28", "F -3.04 -2.80 -1.23", "F -0.12 0.20 4.34", "F 2.89 3.13 -1.20", "F -2.82 3.00 1.68"]}, "notes_on_the_results": {"doubts": ["r²SCAN's barrier changed by -0.34 eV from the smaller supercell to the larger, so it may not be converged in the cell's size."]}, "warnings_in_any_run_including_those_set_aside": {"cutoff_below_recommended": "The cutoff of 420 eV is below the recommended 500 eV.", "barrier_in_doubt": "The path is highest at an end point, so it has no barrier, to the accuracy of force_tolerance.", "neb_end_point": "The last end point is at least 0.473 eV higher than another geometry on the same side of the energy maximum, so the barrier from this end point is underestimated.", "lost_moment": "An atom or the cell lost its initial magnetic moment."}, "run_times": ["a first look at one charge, with several r²SCAN relaxations side by side, in our DFT code (82 atoms): 145 s on 16 vCPUs (AMD EPYC).", "a stretch of the search, which is many r²SCAN relaxations and elastic bands, in our DFT code, 6 runs (82 to 325 atoms): 784 to 6,705 s each on 16 vCPUs (AMD EPYC).", "r²SCAN single point, in our DFT code, 2 runs (82 atoms): 17 to 27 s each on 16 vCPUs (AMD EPYC).", "r²SCAN single point, at the higher cutoff and on the finer mesh, in our DFT code, 6 runs (325 atoms): 142 to 345 s each on 16 vCPUs (AMD EPYC, Intel Xeon).", "relaxations in r²SCAN and then in HSE06, in our DFT code, 3 runs (82 atoms): 76 to 94 s each on 16 vCPUs (AMD EPYC).", "elastic bands in r²SCAN and then in HSE06, with their ends' relaxations, in our DFT code, 3 runs (82 atoms): 588 to 788 s each on 16 vCPUs (AMD EPYC).", "HSE06 single point, in our DFT code (82 atoms): 53 s on 16 vCPUs (AMD EPYC).", "r²SCAN single points that test a closed shell against spin-polarised states, in our DFT code (325 atoms): 639 s on 16 vCPUs (AMD EPYC).", "r²SCAN and HSE06 single points that test a closed shell against spin-polarised states, in our DFT code, 2 runs (82 atoms): 264 to 301 s each on 16 vCPUs (AMD EPYC)."]}